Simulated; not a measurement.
{"formula": "Ho2CuB4O10", "space_group": "P2_1/c", "property": "relaxed structure and formation energy", "method": {"name": "r²SCAN", "program": "our DFT code", "known_error": "On compounds of trivalent lanthanides with 4f in the core in our tests, it missed measured volumes by 1.5% and five formation enthalpies by 0.1 eV per atom on average. Its competing phases and elements may have used any of our builds. Put on one zero, their energies agreed within 0.13 meV per atom in nine of ten, but about one magnetic run in fifty ended in another state."}, "notes": ["A learned potential took the relaxation's first steps, and DFT finished it. No distortion of lower symmetry was looked for, except any that an order of spins or orbitals brings, so the crystal may be unstable against one.", "The hull is built from a list of measured and predicted phases of these elements, in the same method. Most of those were relaxed by a learned potential and then loosely by DFT, which in a few left the potential's cell as it was.", "A label such as B1 counts that element's sites, in the structure's order.", "Our list of phases has no other structure of this formula, so none was compared.", "Ho is calculated as trivalent, with its 4f electrons held in the core, so their moment and levels are left out. Its PAW file is pslibrary's, regenerated with an added f projector that was set by agreement with VASP.", "Holding 4f in the core leaves false steps in formation energy from one lanthanide to the next. In our tests against measurement, and relative to La₂O₃, the sesquioxides in plain r²SCAN are bound too weakly by 0.4 eV for each Pr, 0.25 for Nd and 0.1 for Sm, and too strongly by up to 0.1 for Tb to Er and 0.2 for Tm. Gd's and Lu's, with 4f in the valence, are 0.15 and 0.2 too weak on that scale. The steps are smaller in alloys. The energy above the hull mostly cancels these steps. A frozen 4f shell overstates the lanthanides' contraction. In our r²SCAN tests against measured cells, insulators' volumes were typically 2% too large with Pr or Nd and 1 to 2% too small with Dy to Tm, against 0.5% too large with Y, La or Lu.", "r²SCAN can choose the wrong magnetic order, or give one to a crystal that really has none."], "caution": "Some of these results are doubtful; see the notes after them.", "values": {"formation_energy_eV_per_atom": -2.868, "energy_above_hull_meV_per_atom": 1, "band_gap_eV": 1.37, "gap_is_direct": false, "least_direct_gap_eV": 1.41, "density_g_per_cm3": 6.49, "volume_Å3_per_atom": 8.98, "magnetic_order_without_4f_moments": "ferromagnetic", "kind_of_order_is_decided_in_this_method": false, "net_moment_without_4f_moments_μB_per_formula_unit": 1.0, "dimensions_of_bonding": 3, "is_polar": false, "nearest_neighbours_Å": {"B–O": 1.41, "Cu–O": 1.93, "Ho–O": 2.2}, "neighbours": {"Ho": "8 O at 2.20 to 2.57 Å [1 more O at 3.39 Å]", "Cu": "6 O (2 at 1.93, 2 at 2.04 and 2 at 2.31 Å)", "B1 and B2": "4 O at 1.41 to 1.54 Å", "O1": "1 B at 1.43 Å, 1 Cu at 1.93 Å (B–O–Cu 121°) and 2 Ho at 2.31 and 2.42 Å", "O2": "1 B at 1.41 Å and 2 Ho at 2.20 Å", "O3": "2 B at 1.52 and 1.54 Å (128° apart), 1 Cu at 2.04 Å and 1 Ho at 2.36 Å", "O4": "2 B at 1.50 Å (120° apart) and 2 Ho at 2.52 and 2.57 Å", "O5": "2 B at 1.48 and 1.49 Å (121° apart), 1 Cu at 2.31 Å and 1 Ho at 2.33 Å"}, "shortest_distances_of_other_pairs_Å": {"Ho–Cu": 3.2, "Ho–Ho": 3.43}, "lowest_mixture_of_other_formulas": [{"formula": "HoBO3", "space_group": "Cmcm", "share_of_atoms": 0.588, "formation_energy_eV_per_atom": -3.413, "structure_is_from": "the Materials Project"}, {"formula": "CuB2O4", "space_group": "I-42d", "share_of_atoms": 0.412, "formation_energy_eV_per_atom": -2.092, "structure_is_from": "the Materials Project"}], "energy_above_that_mixture_meV_per_atom": 1}, "measured": ["Measured at an unlisted temperature: a = 4.543 Å, b = 7.260 Å, c = 9.360 Å and β = 90.77° (Zeitschrift für Naturforschung B 53, 5, 1998; COD 7209500). The relaxed volume is 1.1% smaller. In the measured cell, the relaxed fractional coordinates put every atom within 0.08 Å of its measured place.", "Measured: volume 9.08 Å³/atom (diffraction)."], "structure": {"cell": {"a": 4.548, "b": 7.222, "c": 9.293, "beta": 90.47}, "sites": [["Ho", "4e", 0.0029, 0.1042, 0.6658], ["Cu", "2a", 0, 0, 0], ["B", "4e", 0.4625, 0.7322, 0.0812], ["B", "4e", 0.4702, 0.0982, 0.1613], ["O", "4e", 0.2151, 0.5897, 0.3355], ["O", "4e", 0.2317, 0.6107, 0.0422], ["O", "4e", 0.3222, 0.5878, 0.6378], ["O", "4e", 0.3401, 0.166, 0.2994], ["O", "4e", 0.3549, 0.2209, 0.046]], "relaxed_in": "r²SCAN", "before_relaxation": {"source": "a measured one from the Crystallography Open Database", "space_group": "P2_1/c", "cell": {"a": 4.543, "b": 7.26, "c": 9.36, "beta": 90.77}, "sites": [["Ho", "4e", 0.0032, 0.103, 0.6659], ["Cu", "2a", 0, 0, 0], ["B", "4e", 0.465, 0.7357, 0.084], ["B", "4e", 0.4715, 0.0978, 0.1579], ["O", "4e", 0.2184, 0.5915, 0.3354], ["O", "4e", 0.2385, 0.6113, 0.042], ["O", "4e", 0.3225, 0.5891, 0.6393], ["O", "4e", 0.3358, 0.1676, 0.2976], ["O", "4e", 0.3461, 0.2148, 0.0413]]}}, "notes_on_the_results": {"notes": ["Through its 8 O, Ho shares edges with 3 Ho, 2 Cu and 2 B, and corners with 8 B. Through its 6 O, Cu shares edges with 4 Ho and 2 B, and corners with 6 B. Through its 4 O, B1 shares corners with 6 Ho, 2 Cu and 3 B (B–O–B 120 to 128°). Through its 4 O, B2 shares edges with 2 Ho and 1 Cu, and corners with 2 Ho, 1 Cu and 3 B (B–O–B 120 to 128°).", "The formation energy is relative to hcp Ho (taken without spin, though weak 5d moments would lower that metal by about 20 meV per atom in r²SCAN with 4f frozen), fcc Cu, α-rhombohedral B and O₂ molecules.", "The relaxed crystal is itself among the listed phases, one from the Materials Project, and the Materials Project or the COD lists a sample in its space group.", "The magnetic order is undecided, since the lowest states are too close to rank with confidence.", "The band gap is indirect, from Γ to the zone-boundary point k = (0.5, 0, 0). Both edges of the gap belong to the minority spin. The least direct gap within one spin lies at the zone-boundary point k = (0.5, 0, 0). Here k is in the reciprocal axes of the conventional cell.", "Without a U, the gap in r²SCAN of a compound with moments on an open d shell can be several times too narrow."]}, "run_times": {"relaxation_and_ground_state": ["The learned potential PET-OMat, first guess at the structure, which DFT may not use (34 atoms): 10 s on 4 vCPUs (AMD EPYC).", "Our DFT code, r²SCAN single point, 13 runs (spin-polarised): from 11 s (34 atoms, 36 k-points, light settings) to 70 s (68 atoms, 60 k-points) on 16 vCPUs (AMD EPYC), summing to 5.9 min.", "Our DFT code, r²SCAN single point (34 atoms, 36 k-points, light settings): 13 s on 4 vCPUs (AMD EPYC).", "Our DFT code, r²SCAN relaxation (34 atoms, 36 k-points, spin-polarised, 5 steps): 20 s on 16 vCPUs (AMD EPYC).", "Our DFT code, r²SCAN single point with band energies, 2 runs (34 atoms, 120 k-points, spin-polarised): 37 s (bands at 50 k-points) and 43 s (bands at 89 k-points) on 16 vCPUs (AMD EPYC).", "Together these used 2.0 vCPU-hours."]}}